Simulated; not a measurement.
{"formula": "Tl2AuBr4", "space_group": "P4/mmm", "property": "refractive index and optical absorption", "method": {"name": "r²SCAN+rVV10 by independent particles, moved to HSE06's gap, without excitons, local fields, phonons or spin–orbit coupling", "program": "dft", "known_error": "We have no test on magnets, and in our tests on 54 other crystals with direct gaps over 1.2 eV, it missed the refractive index measured below the gap by 3% on average."}, "notes": ["The onsets share the error of HSE06's gap. We have no test on such magnets, and in our tests on 44 magnetic insulators of 3d metals HSE06 missed the measured gap by 0.7 eV on average.", "The remaining notes are on the crystal's structure and ground state.", "Without a U, the gap in r²SCAN+rVV10 of a compound with moments on an open d shell can be several times too narrow.", "r²SCAN+rVV10 can choose the wrong magnetic order, or give one to a crystal that really has none."], "caution": "Some of these results are doubtful; see the notes after them.", "values": {"refractive_index_at_long_wavelengths": 2.52, "electronic_permittivity": 6.37, "refractive_index_at_589_nm": 1.82, "refractive_index_at_589_nm_by_polarisation": {"across c": 1.68, "along c": 2.07}, "birefringence_at_long_wavelengths": 0.713, "birefringence_at_589_nm": 0.387, "abbe_number": null, "onset_of_direct_absorption_at_1_per_μm_eV": 1.41, "onset_above_band_gap_eV": 0.08, "onset_of_direct_absorption_at_10_per_μm_eV": 1.41, "direct_absorption_at_589_nm_per_μm": 0.18, "efficiency_of_an_ideal_solar_cell_0.5_μm_thick_by_direct_absorption_percent": 20.3}, "structure": {"cell": {"a": 7.497, "c": 4.186}, "sites": [["Tl", "2e", 0, 0.5, 0.5], ["Au", "1a", 0, 0, 0], ["Br", "4j", 0.2424, 0.2424, 0]], "relaxed_in": "r²SCAN+rVV10", "starting_structure": "a calculated one from the Alexandria database"}, "ground_state": {"method": "r²SCAN+rVV10", "program": "dft", "energy_above_hull_meV_per_atom": 45, "magnetic_order": "antiferromagnetic"}, "notes_on_the_results": {"notes": ["Every transition is moved up by 0.80 eV, which makes the least direct gap 1.41 eV, as in HSE06. The band gap in HSE06 is 1.32 eV, and without phonons nothing is absorbed between the two.", "The transition across r²SCAN+rVV10's least direct gap is forbidden or nearly so: its Kane energy 2|p|²/m is under 0.01 eV. No transition at that point up to 3.0 eV higher has a mean Kane energy of 1 eV. But absorption is strong just above that gap, so the transition across the least direct gap doesn't describe the edge.", "Up to 8 eV, the mean ε₂, smoothed by 0.1 eV, has peaks of 2.3 at 3.4 eV, 3.4 at 4.7 eV and 8.0 at 5.8 eV.", "Light of 589 nm lies above the direct gap, so the index there is the real part of a complex one, which we haven't tested and which can change fast with the wavelength. The mean index rises by 0.7614 from 656 to 486 nm, for an Abbe number of 1.1, which doesn't count, since the crystal absorbs at or near those wavelengths.", "Sunlight (AM1.5G) offers 35.4 mA/cm² above the band gap of 1.32 eV, of which a film 500 nm thick on a mirror, with no reflection at its front, absorbs 21.7 by direct transitions. With only the radiative loss of a perfect absorber with that gap, a film's efficiency would be 20.3%. That is as uncertain as the absorption near the edge.", "The shift exceeds the gap that it corrects, so the strength of the absorption near the edge is uncertain. Where that absorption is strong, the index is uncertain too, even at long wavelengths. In a magnet one shift for all transitions is crude, and those within an ion's own shell, which colour many such crystals, are missing. If p, d or f levels of Tl and Au form a band edge, spin–orbit coupling mixes them, which can brighten a weak or forbidden transition, though not one that parity forbids."]}, "run_times": {"this_property": ["HSE06 single point with band energies (14 atoms, 3×3×3 k-mesh, bands at 5 k-points, spin-polarised): 94 s on 16 vCPUs (Intel Xeon).", "r²SCAN+rVV10 single point with independent-particle optics (14 atoms, 96 k-points, 48-point k-mesh for the optics, 154 bands, k·p interpolation between the k-points, spin-polarised): 58 s on 16 vCPUs (Intel Xeon).", "r²SCAN+rVV10 single point with independent-particle optics (14 atoms, 96 k-points, 1 k-point for the optics, 24 empty bands, spin-polarised): 34 s on 16 vCPUs (Intel Xeon).", "Together these used 50 vCPU-minutes."]}}